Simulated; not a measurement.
{"formula": "NiHfF6", "space_group": "Fm-3m", "property": "Bader charges", "method": {"name": "r²SCAN+U (U = 2.4 eV on Ni), with Bader's analysis of the density", "program": "our DFT code", "known_error": "In our tests on over 100 crystals, our DFT code's and VASP's mean charges of an element differed by 0.01 e in the median, and by about 0.3 e at most, in perchlorates, where our DFT code's match a calculation with all the electrons."}, "notes": ["A Bader charge is not an oxidation state: in a salt it's usually smaller, and in an alloy it also counts how the atoms share the space.", "Our own script averages the atoms' charges, and gives any maximum of the density on a bond between two like atoms of a non-metal or metalloid to those atoms.", "The values leave out spin–orbit coupling.", "The remaining notes are on the crystal's structure and ground state.", "In our tests on five chlorides and bromides, the gap in r²SCAN with a U was up to 1.5 eV too narrow. We have tested no fluoride, whose gap may be several eV too narrow.", "r²SCAN+U can choose the wrong magnetic order, or give one to a crystal that really has none."], "values": {"mean_charges_e": {"Ni": 1.57, "Hf": 2.94, "F": -0.75}, "mean_basin_volumes_Å3": {"Ni": 8.7, "Hf": 9.8, "F": 16.0}}, "structure": {"cell": {"a": 7.986}, "sites": [["Ni", "4a", 0, 0, 0], ["Hf", "4b", 0.5, 0.5, 0.5], ["F", "24e", 0.2498, 0, 0]], "relaxed_in": "r²SCAN+U (U = 2.4 eV on Ni)", "starting_structure": "a calculated one from the Open Quantum Materials Database"}, "ground_state": {"method": "r²SCAN+U", "program": "our DFT code", "energy_above_hull_meV_per_atom": 19, "magnetic_order": "antiferromagnetic"}, "notes_on_the_results": {"notes": ["The basins leave out 10% of the cell, where the density is under 0.001 electrons per bohr³."]}, "run_times": {"this_property": ["Our DFT code, r²SCAN+U single point with Bader charges (16 atoms, 256 k-points, spin-polarised): 27 s on 16 vCPUs (AMD EPYC)."]}}